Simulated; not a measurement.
{"formula": "C14H10O6S", "space_group": "P2_1/m", "property": "spin–orbit splittings at the band edges", "method": {"name": "r²SCAN with spin–orbit coupling", "program": "dft", "known_error": "In our tests on 11 semiconductors with no atom heavier than tellurium, r²SCAN's split-off energies were typically 5% under the measured ones (in Carrier and Wei, arXiv:cond-mat/0403409), while its gaps are usually too narrow, and its spin splittings have had only one test against measurement (Sakano et al., arXiv:1205.3005)."}, "notes": ["The bands, and so the gap, were made self-consistent with spin–orbit coupling, with no atom moved.", "The crystal has an inversion, which with time reversal keeps every level twofold, so no band's spins are split.", "Coordinates of k are in the reciprocal axes of the conventional cell.", "The remaining notes are on the crystal's structure and ground state.", "In a crystal of molecules, the gap in r²SCAN+rVV10 was typically 35 to 45% narrower than by G₀W₀ in our tests."], "caution": "The crystal's structure or ground state is in some doubt; see the notes after the results.", "structure": {"cell": {"a": 4.847, "b": 22.809, "c": 5.596, "beta": 108.11}, "sites": [["C", "4f", 0.0245, 0.0984, 0.0905], ["C", "4f", 0.0664, 0.124, 0.3255], ["C", "4f", 0.1096, 0.6699, 0.6489], ["C", "4f", 0.2017, 0.6169, 0.1181], ["C", "4f", 0.228, 0.0533, 0.0546], ["C", "4f", 0.3283, 0.689, 0.8604], ["C", "4f", 0.3779, 0.6629, 0.0945], ["H", "4f", 0.0758, 0.6912, 0.4689], ["H", "4f", 0.2335, 0.5955, 0.2977], ["H", "4f", 0.2369, 0.1077, 0.4863], ["H", "4f", 0.4204, 0.5119, 0.7854], ["H", "4f", 0.5467, 0.6799, 0.2552], ["O", "2e", 0.1966, 0.25, 0.9544], ["O", "2e", 0.441, 0.25, 0.421], ["O", "4f", 0.1965, 0.0312, 0.8464], ["O", "4f", 0.4427, 0.0407, 0.2569], ["S", "2e", 0.4576, 0.25, 0.1676]], "relaxed_in": "r²SCAN+rVV10", "starting_structure": "a measured one from the Crystallography Open Database"}, "values": {"r²SCAN_gap_without_the_coupling_eV": 3.17, "r²SCAN_gap_with_the_coupling_eV": 3.17, "valence_top_at": "zone-boundary point k = (0.5, 0, −0.5)", "conduction_bottom_at": "zone-boundary point k = (0, 0, 0.5)", "valence_spin_splitting_meV": 0, "valence_spin_splitting_coefficient_α_eV_Å": 0, "conduction_spin_splitting_meV": 0, "conduction_spin_splitting_coefficient_α_eV_Å": 0}, "ground_state": {"method": "r²SCAN+rVV10", "program": "dft", "energy_above_hull_meV_per_atom": 209, "magnetic_order": "none"}, "notes_on_the_results": {"notes": ["Without the coupling, neither edge is a threefold level that lies clear of the other bands, so no split-off energy is given.", "The remaining notes are on the crystal's structure and ground state.", "The crystal's relaxation moved far from the starting structure.", "Its volume ends 7% smaller than in the measured structure from which it began. The calculation leaves out thermal and zero-point expansion."]}, "run_times": {"this_property": ["r²SCAN single point, 2 runs (62 atoms): 6 s (20 k-points) and 11 s (60 k-points) on 16 vCPUs (AMD EPYC).", "r²SCAN single point with band energies, 2 runs (62 atoms, 20 k-points): 15 s (bands at 21 k-points) and 57 s (bands at 83 k-points) on 16 vCPUs (Intel Xeon).", "r²SCAN+SOC single point with band energies (62 atoms, 20 k-points, with a search for the band edges over many further k-points): 38 s on 16 vCPUs (Intel Xeon).", "Together these used 34 vCPU-minutes."]}}